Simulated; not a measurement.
{"title": "Selective deposition: binding and first reactions of MoCl₅ [molybdenum pentachloride] on amorphous Si₃N₄ with 4.3 F and 4.3 NH per nm²", "notation": "A star marks what is bound to the surface.", "series": [{"series": "Selective deposition: MoCl₅ [molybdenum pentachloride] on each surface", "what_changes": "the surface"}, {"series": "Selective deposition: each precursor on amorphous Si₃N₄ with 4.3 F and 4.3 NH per nm²", "what_changes": "the precursor"}], "method": {"slab": "The slab was cut from a glass that learned NEP potentials quenched from the melt, and that r²SCAN+rVV10 relaxed to zero stress. Its lower part is held, and the cut bonds there are capped with H. The learned PET-MAD-S 1.6 annealed both the glass and the slab's top, and r²SCAN+rVV10 then chose among several forms. For this record DFT relaxed all but the 39 held atoms of the slab's 95 (Si₃₁N₄₁H₁₈F₅), in a periodic cell of 10.73 by 10.87 Å at 87° (1.16 nm²) that is 27.5 Å high.", "dft": "Plane-wave PAW DFT, with a cutoff of 570 eV (around which the plane waves fade out), the Γ point alone, Gaussian smearing of 0.01 eV and a dipole correction. Each gas is one molecule in a box, at the same cutoff. Structures were converged on r²SCAN+rVV10's own forces, to 0.03 eV/Å unless a doubt says otherwise, by our optimiser, in which a learned potential only chooses the next point. Each energy is then a single point with a search for lower electronic states, magnetic ones included. The values in HSE06-D3(BJ), optB88-vdW and rev-vdW-DF2 are such single points on r²SCAN+rVV10's structures, and not those methods' own minima or saddles. ωB97M-V was run only where r²SCAN+rVV10 gives the slab a gap of over 1.2 eV in all the states concerned.", "search_for_poses": "Poses of the whole molecule were proposed by the learned potential PET-MAD-S 1.6.0 and another learned potential, from 208 starts and by brief heating. DFT relaxed 6 of the lowest. The bound state is the lowest that stayed whole, of those and of the reactions' own starts, and a lower one may exist.", "search_for_reactions": "The sorts of reaction were chosen by rule, from the molecule's groups and the face's sites. Each was searched with the potential PET-MAD (PET-MAD-S 1.6, learned from r²SCAN without spin), with D3(BJ) added, from many docked starts at a few sites of each kind and from the lowest poses, by climbing from half-made bonds and by driving them. A second search with a learned potential proposed further paths. DFT followed the likeliest paths of the likeliest sorts, going by their tops and by how firmly their products are held. A product is its own path's, and a lower one may lie at another site. A saddle has a negative curvature in DFT, and was followed down on both sides. No barrier was searched for between the gas, the bound state and a path's own start, unless its outcome or doubts say so. A lower path, or another reaction altogether, may exist.", "warnings": "The optimiser's points go through the program's interface for dynamics, which can warn of a trajectory's energy whenever the search jumps to an unrelated structure. A real change of electronic state at a given structure shows against its single point, and is then listed as a doubt.", "states": "All of these are r²SCAN+rVV10's, unless a key names another method. An atom's number is its place in the cell, and a bonded neighbour is any atom within about 1.3 times the sum of the covalent radii, which at a saddle can be a mere contact. Energies count from the surface before the step, with any arriving gas far away. An imaginary wavenumber is from DFT's curvature along a direction that the optimiser's model gave, so its size is a lower limit. Atoms' moments are Hirshfeld's. A slab's gap and edges are those of the whole thin slab at its k-points, surface states and underside included, so they aren't the material's own. Where a molecule has no bound empty level, its LUMO is a state of its box. The dipole is the whole cell's, and is positive where its positive end is on top. Lists of vibrations hold the other atoms still, and so can give a smaller imaginary one. Positions are those of the molecule and the atoms that hold it, with the vacuum along +z."}, "known_errors": ["This method's transition states missed our check against measurements: r²SCAN+rVV10 put 18 of 19, mostly of small molecules on silicon and metals, lower against the gas than experiments do, and was off by 0.38 eV on average (76% of their mean size, or 3.7 decades in a rate at 250 °C), and rev-vdW-DF2 by 0.30 eV (59%). A second check judged r²SCAN+rVV10's mean errors by pass marks that we fixed beforehand. Its measurements are mostly of small molecules, and its desorptions mostly of weakly bound ones, near 200 K. The 55 free-energy barriers to desorption from metals were 22% off, mostly too high, which passes, but is no better than guessing one value for all (rev-vdW-DF2 was 30% off, mostly too low, and misses). Without Au and Ag r²SCAN+rVV10's error is 32%, which would miss. The 31 on bare oxides and graphite were 18% off, which passes (rev-vdW-DF2 was 29% off, and misses). The 20 prefactors of desorption were 1.5 decades off, mostly too high, which only just passes, but is no better than guessing one value for all. The 16 free-energy barriers to a first reaction on metals were 26% off, mostly too low, which misses (rev-vdW-DF2 was 26% off, mostly too low, and misses). The 14 free-energy barriers to a layer's decomposition on metals were 51% off, mostly too high, which misses, and is no better than guessing one value for all (rev-vdW-DF2 was 50% off, and misses). The worst was four times too high, in a perfect layer that left its fragments no free site, and 3 more layers gave no value. The 10 chances that a precursor reacts at a collision were 4.2 decades off, too high in 8, which misses, and is no better than guessing one value for all (rev-vdW-DF2 was 4.0 decades off, too high in 8, and misses). About half of those references are our estimates from the dose that saturates a face, whereas the calculation is for its best site. The 12 chances that H₂ or CH₄ reacts at a collision with a metal were 1.6 decades off, too high in 12, which passes (rev-vdW-DF2 was 1.0 decades off, too high in 10, and passes). The 43 full layers' densities were 27% off, which misses. On metals the outcome was right for 42 of 43 molecules that react on heating, and 18 of 27 that leave whole, which misses. Another 5 of its slowest cases hadn't ended. No rate was checked for a precursor of Mo, Ru or Hf, on a native oxide, or for any precursor on a layer.", "In r²SCAN+rVV10, 39 bound states moved by 0.02 eV on average (1% of the binding), and by 0.2 eV at most. The tops of 34 fastest reactions moved by 0.11 eV (11% of the barrier): four were lower by 0.1 to 0.5 eV, and three were higher, the worst by 0.8 and 1.2 eV. Once a slower reaction's top fell by 0.5 eV, which made it the fastest. Both searches share their potentials and their rules for sites, so they can miss the same path.", "Outside the rates, energies are electronic ones, extrapolated to no smearing, with no zero-point, thermal or entropy terms and no spin–orbit coupling. They hold for this slab and coverage, and the slab's size wasn't varied for this case.", "The face is one ideal slab, without steps, defects or impurities other than any that its description names, and it carries one such molecule in each cell.", "These are calculated steps on ideal slabs, and no forecast of whether or where a film grows, even where the methods agree. A rule that we built on such steps called 22 of 50 published cases of selective deposition rightly (44%), where always saying “no selectivity” gets 25.", "The fluorinated Si₃N₄ slab isn't in its lowest form. The values here count from the slab as it was prepared, unless they say otherwise."], "doubts": ["This is one patch of 1.2 nm² of one glass, whose sites differ from each other and from other patches'. Its top has tetrahedra that share an edge, which may be unusually reactive."], "binding": {"value": {"quantity": "adsorption energy, which is negative where it binds. With its sign turned it's the barrier to desorption, if none lies in the way of adsorption", "eV": {"r²SCAN+rVV10": -0.99, "HSE06-D3(BJ)": -1.16, "optB88-vdW": -1.02, "rev-vdW-DF2": -0.82}, "agreement": "The slab's 4 methods with dispersion agree on the sign, and span 0.34 eV, or 34% of r²SCAN+rVV10's value."}, "relaxed_poses_above_the_lowest_in_r²SCAN+rVV10_eV": "0.00, 0.21, 0.25, 0.25, 0.32, 0.33. These are the relaxations' own energies, before any search for a lower magnetic state.", "held_by": "1 bond between its Mo and the face's N and 2 hydrogen bonds between its Cl and the face's H", "shortest_distances_Å": {"its Mo to the face's N": 2.3, "its Cl to the face's H": 2.37}, "its_most_stretched_bond": "Mo–Cl, by 5%", "states": {"the surface alone": {"bonded_neighbours_Å": {"N72": "H90 1.01, Si69 1.73, Si59 1.74", "H90": "N72 1.01"}, "bader_charges_e": {"N72": -1.98, "H90": 0.41}, "gap_eV": {"r²SCAN+rVV10": 4.07, "HSE06-D3(BJ)": 4.98}, "band_edges_from_the_vacuum_eV": {"r²SCAN+rVV10": {"highest_filled": -6.24, "lowest_empty": -2.17}, "HSE06-D3(BJ)": {"highest_filled": -6.92, "lowest_empty": -1.94}}, "dipole_e_Å": -0.63}, "the free molecule": {"bonded_neighbours_Å": {"Mo96": "Cl101 2.22, Cl100 2.24, Cl97 2.24, Cl99 2.31, Cl98 2.31"}, "bader_charges_e": {"Mo96": 2.08}, "moments_muB": {"molecule": 1.0, "Mo96": 0.79}, "homo_lumo_gap_eV": {"r²SCAN+rVV10": 0.49, "HSE06-D3(BJ)": 1.66}}, "the bound molecule": {"bonded_neighbours_Å": {"N72": "H90 1.02, Si69 1.80, Si59 1.83, Mo96 2.30", "H90": "N72 1.02", "Mo96": "Cl100 2.24, Cl98 2.27, Cl97 2.32, Cl99 2.34, Cl101 2.34, N72 2.30"}, "bader_charges_e": {"N72": -1.89, "H90": 0.43, "Mo96": 2.15, "sum over the atoms from the gas": -0.15}, "moments_muB": {"cell": 1.0, "Mo96": 0.81}, "gap_eV": {"r²SCAN+rVV10": 0.56, "HSE06-D3(BJ)": 1.7}, "dipole_e_Å": -1.18}}, "vibrations": {"method": "r²SCAN+rVV10, harmonic, with imaginary wavenumbers written as negative", "moving_atoms": "HCl5MoN", "zero_point_energy_less_the_reactants_eV": 0.04, "wavenumbers_per_cm": [3390, 1074, 1048, 707, 535, 454, 395, 385, 356, 342, 292, 196, 177, 164, 157, 144, 123, 92, 88, 74, 57, 45, 40, 30]}, "positions_Å": "Si59 -0.10 8.53 12.47; Si69 2.16 9.35 12.87; N72 0.97 8.54 13.95; H90 1.28 7.58 14.11; Mo96 0.43 8.81 16.17; Cl97 1.89 7.03 16.49; Cl98 2.22 10.19 16.36; Cl99 -1.25 7.33 15.51; Cl100 -0.35 8.85 18.27; Cl101 -0.81 10.66 15.44"}, "reactions": [{"sort": "exchange of its Cl with the face's N–H", "equation": "N–H* + MoCl₅ → N–MoCl₄* + HCl", "reacting_bonds": {"where_the_path's_search_began": "at an NH bonded to two Si, with that group's own hydrogen", "bonds_to_form": ["H90–Cl97", "Mo96–N72"], "bonds_to_break": ["N72–H90"], "bonds_free_to_break_or_stay": ["Mo96–Cl97"]}, "outcome": "One saddle was found on the path.", "values": [{"quantity": "barrier, from the bound molecule to the highest saddle", "eV": {"r²SCAN+rVV10": 0.93, "HSE06-D3(BJ)": 0.91, "optB88-vdW": 0.91, "rev-vdW-DF2": 0.88}, "agreement": "The slab's 4 methods with dispersion span 0.05 eV, or 5% of r²SCAN+rVV10's value."}, {"quantity": "energy of the highest saddle, from the reactants apart", "eV": {"r²SCAN+rVV10": -0.06, "HSE06-D3(BJ)": -0.25, "optB88-vdW": -0.12, "rev-vdW-DF2": 0.05}, "agreement": "The slab's 4 methods with dispersion disagree on the sign, and span 0.30 eV, about a value near zero."}, {"quantity": "reaction energy with all the products on the surface, from the reactants apart", "eV": {"r²SCAN+rVV10": -0.85, "HSE06-D3(BJ)": -1.17, "optB88-vdW": -0.94, "rev-vdW-DF2": -0.74}, "agreement": "The slab's 4 methods with dispersion agree on the sign, and span 0.43 eV, or 51% of r²SCAN+rVV10's value."}, {"quantity": "reaction energy with the by-product in the gas, from the reactants apart", "eV": {"r²SCAN+rVV10": -0.43, "HSE06-D3(BJ)": -0.73, "optB88-vdW": -0.49, "rev-vdW-DF2": -0.35}, "agreement": "The slab's 4 methods with dispersion agree on the sign, and span 0.38 eV, or 88% of r²SCAN+rVV10's value."}, {"quantity": "desorption energy of the by-product, which includes the surface's relaxation afterwards, with no barrier searched for", "eV": {"r²SCAN+rVV10": 0.42, "HSE06-D3(BJ)": 0.44, "optB88-vdW": 0.45, "rev-vdW-DF2": 0.39}, "agreement": "The slab's 4 methods with dispersion agree on the sign, and span 0.06 eV, or 14% of r²SCAN+rVV10's value."}], "states": [{"state": "the path's start", "is": "a minimum", "energy_eV": -0.8, "lengths_Å": {"H90–Cl97": 2.42, "Mo96–N72": 2.28, "N72–H90": 1.03, "Mo96–Cl97": 2.36}, "bonded_neighbours_Å": {"N72": "H90 1.03, Si69 1.81, Si59 1.81, Mo96 2.28", "H90": "N72 1.03", "Mo96": "Cl101 2.24, Cl100 2.28, Cl98 2.31, Cl99 2.33, Cl97 2.36, N72 2.28", "Cl97": "Mo96 2.36"}, "bader_charges_e": {"N72": -1.87, "H90": 0.4, "Mo96": 2.15, "Cl97": -0.52, "sum over the atoms from the gas": -0.15}, "moments_muB": {"cell": 1.0, "Mo96": 0.81}, "gap_eV": {"r²SCAN+rVV10": 0.55, "HSE06-D3(BJ)": 1.7}, "dipole_e_Å": -1.28}, {"state": "the saddle", "is": "a saddle", "energy_eV": -0.06, "lengths_Å": {"H90–Cl97": 1.45, "Mo96–N72": 2.02, "N72–H90": 1.45, "Mo96–Cl97": 2.89}, "angles_deg": {"N72–H90–Cl97": 154, "Mo96–Cl97–H90": 53, "H90–N72–Mo96": 83, "Cl97–Mo96–N72": 67}, "imaginary_wavenumber_per_cm": 489, "bonded_neighbours_Å": {"N72": "Si69 1.78, Si59 1.81, Mo96 2.02", "H90": "Cl97 1.45", "Mo96": "N72 2.02, Cl100 2.23, Cl101 2.25, Cl98 2.30, Cl99 2.34, Cl97 2.89", "Cl97": "H90 1.45, Mo96 2.89"}, "bader_charges_e": {"N72": -1.94, "H90": 0.41, "Mo96": 2.14, "Cl97": -0.49}, "moments_muB": {"cell": 1.0, "Mo96": 0.81}, "gap_eV": {"r²SCAN+rVV10": 0.63, "HSE06-D3(BJ)": 1.78}, "dipole_e_Å": -1.1}, {"state": "the path's end", "is": "a minimum", "energy_eV": -0.85, "lengths_Å": {"H90–Cl97": 1.31, "Mo96–N72": 1.87, "N72–H90": 4.24, "Mo96–Cl97": 5.05}, "bonded_neighbours_Å": {"N72": "Si69 1.78, Si59 1.80, Mo96 1.87", "H90": "Cl97 1.31", "Mo96": "N72 1.87, Cl100 2.25, Cl101 2.25, Cl98 2.32, Cl99 2.38", "Cl97": "H90 1.31"}, "bader_charges_e": {"N72": -1.85, "H90": 0.35, "Mo96": 2.14, "Cl97": -0.36}, "moments_muB": {"cell": 1.0, "Mo96": 0.81}, "gap_eV": {"r²SCAN+rVV10": 0.59, "HSE06-D3(BJ)": 1.76}, "dipole_e_Å": -1.12}, {"state": "the surface after the step", "is": "a minimum", "lengths_Å": {"Mo96–N72": 1.88}, "bonded_neighbours_Å": {"N72": "Si69 1.78, Si59 1.78, Mo96 1.88", "Mo96": "N72 1.88, Cl100 2.24, Cl101 2.25, Cl99 2.33, Cl98 2.36"}, "bader_charges_e": {"N72": -1.87, "Mo96": 2.14}, "moments_muB": {"cell": 1.0, "Mo96": 0.81}, "gap_eV": {"r²SCAN+rVV10": 0.56, "HSE06-D3(BJ)": 1.73}, "band_edges_from_the_vacuum_eV": {"r²SCAN+rVV10": {"highest_filled": -6.39, "lowest_empty": -5.83}, "HSE06-D3(BJ)": {"highest_filled": -7.28, "lowest_empty": -5.56}}, "dipole_e_Å": -1.08}, {"state": "the leaving gas", "is": "a molecule of HCl", "lengths_Å": {"H90–Cl97": 1.28}, "bonded_neighbours_Å": {"H90": "Cl97 1.28", "Cl97": "H90 1.28"}, "bader_charges_e": {"H90": 0.29, "Cl97": -0.29}, "homo_lumo_gap_eV": {"r²SCAN+rVV10": 7.77, "HSE06-D3(BJ)": 8.29}}], "vibrations_at_its_top": {"method": "r²SCAN+rVV10, harmonic, with imaginary wavenumbers written as negative", "moving_atoms": "HCl5MoN", "zero_point_energy_less_the_reactants_eV": -0.14, "wavenumbers_per_cm": [1295, 891, 837, 675, 563, 427, 407, 370, 326, 244, 197, 180, 165, 158, 130, 126, 110, 94, 84, 72, 51, 33, 28, -465]}, "positions_Å": {"the saddle": "Si59 -0.10 8.54 12.44; Si69 2.15 9.38 12.84; N72 0.87 8.81 13.94; H90 0.09 9.87 14.53; Mo96 1.01 8.17 15.85; Cl97 -0.74 10.46 15.56; Cl98 2.76 9.63 16.16; Cl99 -0.78 6.76 15.31; Cl100 2.43 6.47 15.98; Cl101 0.23 8.39 17.95", "the surface after the step": "Si59 -0.12 8.56 12.43; Si69 2.17 9.35 12.86; N72 0.88 8.70 13.90; Mo96 0.95 8.29 15.73; Cl98 3.29 8.53 15.60; Cl99 -1.36 8.01 15.71; Cl100 1.20 6.24 16.61; Cl101 0.76 10.19 16.92"}}, {"sort": "scission of its Mo–Cl bond", "equation": "MoCl₅ → MoCl₄* + Cl*, opening one of the face's Si–N bonds", "reacting_bonds": {"where_the_path's_search_began": "with the molecule's Mo brought to an NH bonded to two Si, and its Cl to a Si atom bonded to four N and one Si, across the bond between those", "bonds_to_form": ["Mo96–N72", "Cl97–Si69"], "bonds_to_break": ["Mo96–Cl97", "N72–Si69"]}, "outcome": "One saddle was found on the path. At the path's start the molecule had already made a five-fold adduct with the face. Driven back in DFT, that met no clear barrier.", "values": [{"quantity": "barrier, from the bound molecule to the highest saddle", "eV": {"r²SCAN+rVV10": 0.53, "HSE06-D3(BJ)": 0.52, "optB88-vdW": 0.5, "rev-vdW-DF2": 0.49}, "agreement": "The slab's 4 methods with dispersion span 0.04 eV, or 8% of r²SCAN+rVV10's value."}, {"quantity": "energy of the highest saddle, from the reactants apart", "eV": {"r²SCAN+rVV10": -0.46, "HSE06-D3(BJ)": -0.64, "optB88-vdW": -0.53, "rev-vdW-DF2": -0.34}, "agreement": "The slab's 4 methods with dispersion agree on the sign, and span 0.30 eV, or 65% of r²SCAN+rVV10's value."}, {"quantity": "reaction energy with all the products on the surface, from the reactants apart", "eV": {"r²SCAN+rVV10": -0.86, "HSE06-D3(BJ)": -1.06, "optB88-vdW": -0.93, "rev-vdW-DF2": -0.71}, "agreement": "The slab's 4 methods with dispersion agree on the sign, and span 0.35 eV, or 41% of r²SCAN+rVV10's value."}], "states": [{"state": "the saddle", "is": "a saddle", "energy_eV": -0.46, "lengths_Å": {"Mo96–N72": 2.0, "Cl97–Si69": 2.21, "Mo96–Cl97": 2.78, "N72–Si69": 2.41}, "angles_deg": {"Cl97–Mo96–N72": 68, "Si69–N72–Mo96": 110, "Mo96–Cl97–Si69": 92, "N72–Si69–Cl97": 73}, "imaginary_wavenumber_per_cm": 153, "bonded_neighbours_Å": {"Si69": "N50 1.75, N70 1.78, N57 1.79, Cl97 2.21", "N72": "H90 1.02, Si59 1.74, Mo96 2.00", "Mo96": "N72 2.00, Cl100 2.25, Cl101 2.25, Cl99 2.30, Cl98 2.33, Cl97 2.78", "Cl97": "Si69 2.21, Mo96 2.78"}, "bader_charges_e": {"Si69": 3.08, "N72": -1.64, "Mo96": 2.14, "Cl97": -0.71, "sum over the atoms from the gas": -0.36}, "moments_muB": {"cell": 1.0, "Mo96": 0.82}, "gap_eV": {"r²SCAN+rVV10": 0.66, "HSE06-D3(BJ)": 1.79}, "dipole_e_Å": -1.02}, {"state": "the path's end", "is": "a minimum", "energy_eV": -0.86, "lengths_Å": {"Mo96–N72": 1.91, "Cl97–Si69": 2.05, "Mo96–Cl97": 3.72, "N72–Si69": 3.32}, "bonded_neighbours_Å": {"Si69": "N50 1.73, N70 1.75, N57 1.78, Cl97 2.05", "N72": "H90 1.02, Si59 1.77, Mo96 1.91", "Mo96": "N72 1.91, Cl100 2.22, Cl101 2.29, Cl98 2.31, Cl99 2.33", "Cl97": "Si69 2.05"}, "bader_charges_e": {"Si69": 3.14, "N72": -1.5, "Mo96": 2.12, "Cl97": -0.78, "sum over the atoms from the gas": -0.51}, "moments_muB": {"cell": 1.0, "Mo96": 0.83}, "gap_eV": {"r²SCAN+rVV10": 0.64, "HSE06-D3(BJ)": 1.81}, "dipole_e_Å": -0.99}]}, {"sort": "a swap of its Cl for the face's F", "equation": "F* + MoCl₅ → Cl* + MoFCl₄", "reacting_bonds": {"where_the_path's_search_began": "in place of a F atom bonded to one Si", "bonds_to_form": ["Mo96–F94", "Cl98–Si64"], "bonds_to_break": ["F94–Si64"], "bonds_free_to_break_or_stay": ["Mo96–Cl98"]}, "outcome": "One saddle was found on the path.", "doubts": ["Some of these results are doubtful; see the notes after them."], "values": [{"quantity": "barrier, from the bound molecule to the highest saddle", "eV": {"r²SCAN+rVV10": 1.52, "HSE06-D3(BJ)": 1.58, "optB88-vdW": 1.38, "rev-vdW-DF2": 1.39}, "agreement": "The slab's 4 methods with dispersion span 0.20 eV, or 13% of r²SCAN+rVV10's value."}, {"quantity": "energy of the highest saddle, from the reactants apart", "eV": {"r²SCAN+rVV10": 0.54, "HSE06-D3(BJ)": 0.42, "optB88-vdW": 0.35, "rev-vdW-DF2": 0.57}, "agreement": "The slab's 4 methods with dispersion agree on the sign, and span 0.22 eV, or 41% of r²SCAN+rVV10's value."}, {"quantity": "reaction energy with all the products on the surface, from the reactants apart", "eV": {"r²SCAN+rVV10": -0.08, "HSE06-D3(BJ)": -0.27, "optB88-vdW": -0.2, "rev-vdW-DF2": 0.02}, "agreement": "The slab's 4 methods with dispersion lie on both sides of zero, and span 0.29 eV, about a value near zero."}, {"quantity": "reaction energy with the by-product in the gas, from the reactants apart", "eV": {"r²SCAN+rVV10": 0.48, "HSE06-D3(BJ)": 0.42, "optB88-vdW": 0.46, "rev-vdW-DF2": 0.45}, "agreement": "The slab's 4 methods with dispersion agree on the sign, and span 0.06 eV, or 12% of r²SCAN+rVV10's value."}, {"quantity": "desorption energy of the by-product, which includes the surface's relaxation afterwards, with no barrier searched for", "eV": {"r²SCAN+rVV10": 0.57, "HSE06-D3(BJ)": 0.69, "optB88-vdW": 0.66, "rev-vdW-DF2": 0.43}, "agreement": "The slab's 4 methods with dispersion agree on the sign, and span 0.26 eV, or 46% of r²SCAN+rVV10's value."}], "states": [{"state": "the saddle", "is": "a saddle", "energy_eV": 0.54, "lengths_Å": {"Mo96–F94": 2.04, "Cl98–Si64": 2.37, "F94–Si64": 2.11, "Mo96–Cl98": 2.51}, "angles_deg": {"Si64–F94–Mo96": 122, "Cl98–Mo96–F94": 68, "F94–Si64–Cl98": 70, "Mo96–Cl98–Si64": 96}, "imaginary_wavenumber_per_cm": 135, "bonded_neighbours_Å": {"Si64": "N65 1.68, N43 1.69, N55 1.72, F94 2.11, Cl98 2.37", "F94": "Mo96 2.04, Si64 2.11", "Mo96": "F94 2.04, Cl100 2.23, Cl99 2.24, Cl97 2.29, Cl101 2.35, Cl98 2.51", "Cl98": "Si64 2.37, Mo96 2.51"}, "bader_charges_e": {"Si64": 3.15, "F94": -0.76, "Mo96": 2.18, "Cl98": -0.63}, "moments_muB": {"cell": 1.0, "Mo96": 0.89}, "gap_eV": {"r²SCAN+rVV10": 0.08, "HSE06-D3(BJ)": 0.69}, "dipole_e_Å": -0.62}, {"state": "the path's end", "is": "a minimum", "energy_eV": -0.08, "lengths_Å": {"Mo96–F94": 1.85, "Cl98–Si64": 2.14, "F94–Si64": 3.5, "Mo96–Cl98": 2.8}, "bonded_neighbours_Å": {"Si64": "N43 1.67, N65 1.68, N55 1.69, Cl98 2.14", "F94": "Mo96 1.85", "Mo96": "F94 1.85, Cl99 2.22, Cl100 2.25, Cl97 2.29, Cl101 2.34, Cl98 2.80", "Cl98": "Si64 2.14, Mo96 2.80"}, "bader_charges_e": {"Si64": 3.17, "F94": -0.6, "Mo96": 2.25, "Cl98": -0.75}, "moments_muB": {"cell": 1.0, "Mo96": 0.77}, "gap_eV": {"r²SCAN+rVV10": 0.5, "HSE06-D3(BJ)": 1.42}, "dipole_e_Å": -0.7}, {"state": "the surface after the step", "is": "a minimum", "lengths_Å": {"Cl98–Si64": 2.08}, "bonded_neighbours_Å": {"Si64": "N43 1.68, N65 1.68, N55 1.71, Cl98 2.08", "Cl98": "Si64 2.08"}, "bader_charges_e": {"Si64": 3.18, "Cl98": -0.8}, "gap_eV": {"r²SCAN+rVV10": 4.08, "HSE06-D3(BJ)": 4.99}, "band_edges_from_the_vacuum_eV": {"r²SCAN+rVV10": {"highest_filled": -6.29, "lowest_empty": -2.21}, "HSE06-D3(BJ)": {"highest_filled": -6.96, "lowest_empty": -1.97}}, "dipole_e_Å": -0.65}], "notes_on_the_results": {"doubts": ["Another proposed path, which might be lower, came to nothing in DFT. The path has a hump, at which no saddle was found."]}}], "rates": {"about": "Rates are by transition-state theory, from each named method's energies on r²SCAN+rVV10's structures, with a value for each temperature. The spread is the range of the methods' logarithms. rev-vdW-DF2 and optB88-vdW are close kin, so their agreement shows little. Gases are ideal, with their translation, rigid rotation, symmetry number and spin. Calculated vibrations are r²SCAN+rVV10's harmonic ones, of the whole molecule and of the surface's light atoms that it engages. A small imaginary one counts as real, and any under 50 cm⁻¹ is raised to that. Estimated vibrations come from a rule of ours, which turns a gas's rigid motions into soft vibrations and is fitted to calculated ones, so their prefactors are only typical ones. On 919 calculated states, most of them outside that fit, it misses the free energy's thermal part by 12% on average (about 13-fold in a rate at 280 °C), and by far more with bulky ligands, so it's shifted to match a like calculated state where there is one. Every site is taken to cover 0.2 nm², to match the calculated one, to ignore its neighbours and to trap each molecule that strikes it while it's empty. Desorption follows from that by detailed balance. “At once” marks a constant over kT/h, about 10¹³ s⁻¹, where this theory fails and no spread is given. A reaction's rate is how fast an unreacted site is converted for good, if that were its only reaction. A product can fall back until its by-product leaves, or until a further step uses it up, which is assumed to take a second. Only the time that a site spends unreacted is counted, so a rate can exceed that step's. The rate includes the wait for a molecule, so it can't exceed the collisions, and methods that all reach that limit may still differ on the barrier. Tunnelling, other conformers and a weakly bound molecule's free gliding are left out, so the spread isn't the whole error. These are single steps on an ideal face, and not rates of growth.", "celsius": [150, 250, 350, 450], "gas_pressure_Pa": 10, "log10_collisions_with_a_site_per_second": [4.2, 4.1, 4.1, 4.1], "the_whole_molecule": {"vibrations": "calculated", "entropy_of_adsorption_J_per_mol_K_at_250_C_and_1_bar": -185, "desorption": {"log10_prefactor_per_second_at_250_C": 17.6, "arrhenius_activation_energy_eV_at_250_C": {"r²SCAN+rVV10": 0.87, "rev-vdW-DF2": 0.71, "optB88-vdW": 0.91, "HSE06-D3(BJ)": 1.05}, "log10_rate_constant_per_second": {"r²SCAN+rVV10": [7.2, 9.2, 10.5, 11.5], "rev-vdW-DF2": [9.2, 10.8, 11.9, 12.6], "optB88-vdW": [6.8, 8.9, 10.3, 11.2], "HSE06-D3(BJ)": [5.1, 7.5, 9.1, 10.3], "spread": [4.1, 3.3, 2.8, 2.3]}}, "log10_share_of_sites_taken_if_it_did_not_react": {"r²SCAN+rVV10": [-3.0, -5.1, -6.4, -7.4], "rev-vdW-DF2": [-5.0, -6.6, -7.8, -8.6], "optB88-vdW": [-2.6, -4.7, -6.1, -7.2], "HSE06-D3(BJ)": [-1.0, -3.4, -5.0, -6.2], "spread": [4.0, 3.2, 2.8, 2.4]}}, "reactions": [{"equation": "N–H* + MoCl₅ → N–MoCl₄* + HCl", "vibrations": "calculated", "over_its_transition_state_from_the_bound_molecule": {"log10_prefactor_per_second_at_250_C": 13.0, "arrhenius_activation_energy_eV_at_250_C": {"r²SCAN+rVV10": 0.78, "rev-vdW-DF2": 0.73, "optB88-vdW": 0.76, "HSE06-D3(BJ)": 0.77}, "log10_rate_constant_per_second": {"r²SCAN+rVV10": [3.8, 5.5, 6.8, 7.6], "rev-vdW-DF2": [4.4, 6.0, 7.2, 8.0], "optB88-vdW": [4.0, 5.7, 6.9, 7.8], "HSE06-D3(BJ)": [3.9, 5.7, 6.9, 7.7], "spread": [0.6, 0.5, 0.4, 0.4]}}, "log10_reverse_rate_constant_per_second": {"r²SCAN+rVV10": [2.8, 4.5, 5.6, 6.4], "rev-vdW-DF2": [2.8, 4.4, 5.6, 6.4], "optB88-vdW": [2.4, 4.1, 5.3, 6.2], "HSE06-D3(BJ)": [1.2, 3.2, 4.5, 5.5], "spread": [1.6, 1.3, 1.1, 0.9]}, "desorption_of_its_by_product": {"log10_prefactor_per_second_at_250_C": 14.8, "arrhenius_activation_energy_eV_at_250_C": {"r²SCAN+rVV10": 0.34, "rev-vdW-DF2": 0.31, "optB88-vdW": 0.38, "HSE06-D3(BJ)": 0.36}, "log10_rate_constant_per_second": {"r²SCAN+rVV10": [10.7, 11.5, 12.0, 12.4], "rev-vdW-DF2": [11.0, 11.8, 12.2, 12.6], "optB88-vdW": [10.3, 11.2, 11.7, 12.1], "HSE06-D3(BJ)": [10.4, 11.3, 11.8, 12.2], "spread": [0.7, 0.6, 0.5, 0.5]}}, "log10_chance_that_a_colliding_molecule_reacts_before_it_leaves": {"r²SCAN+rVV10": [-3.4, -3.7, -3.8, -3.9], "rev-vdW-DF2": [-4.8, -4.8, -4.7, -4.7], "optB88-vdW": [-2.8, -3.1, -3.4, -3.5], "HSE06-D3(BJ)": [-1.2, -1.9, -2.3, -2.5], "spread": [3.6, 2.9, 2.4, 2.2]}, "log10_rate_per_site_per_second_if_it_were_the_only_reaction": {"r²SCAN+rVV10": [0.8, 0.5, 0.3, 0.2], "rev-vdW-DF2": [-0.6, -0.6, -0.6, -0.6], "optB88-vdW": [1.4, 1.0, 0.8, 0.6], "HSE06-D3(BJ)": [2.9, 2.3, 1.8, 1.5], "spread": [3.5, 2.9, 2.4, 2.1]}}, {"equation": "MoCl₅ → MoCl₄* + Cl*, opening one of the face's Si–N bonds", "note": "By r²SCAN+rVV10 at 150 °C its product mostly falls back, so its rate rests on the assumed further step, and would be higher if that is quicker.", "vibrations": "calculated and estimated", "over_its_transition_state_from_the_bound_molecule": {"log10_prefactor_per_second_at_250_C": 13.0, "log10_rate_constant_per_second": {"r²SCAN+rVV10": [7.8, 8.8, 9.5, 10.0], "rev-vdW-DF2": [8.4, 9.3, 9.9, 10.3], "optB88-vdW": [8.2, 9.1, 9.8, 10.2], "HSE06-D3(BJ)": [8.0, 8.9, 9.6, 10.1], "spread": [0.6, 0.5, 0.4, 0.3]}}, "log10_rate_per_site_per_second_if_it_were_the_only_reaction": {"r²SCAN+rVV10": [-3.0, -5.0, -6.4, -7.4], "rev-vdW-DF2": [-4.8, -6.5, -7.6, -8.5], "optB88-vdW": [-2.1, -4.3, -5.8, -6.9], "HSE06-D3(BJ)": [-0.6, -3.1, -4.8, -6.0], "spread": [4.2, 3.4, 2.8, 2.5]}}, {"equation": "F* + MoCl₅ → Cl* + MoFCl₄", "vibrations": "calculated and estimated", "over_its_transition_state_from_the_bound_molecule": {"log10_prefactor_per_second_at_250_C": 13.0, "log10_rate_constant_per_second": {"r²SCAN+rVV10": [-4.0, -0.7, 1.5, 3.1], "rev-vdW-DF2": [-2.4, 0.5, 2.5, 4.0], "optB88-vdW": [-2.3, 0.7, 2.7, 4.1], "HSE06-D3(BJ)": [-4.7, -1.3, 1.0, 2.7], "spread": [2.4, 2.0, 1.7, 1.4]}}, "log10_rate_per_site_per_second_if_it_were_the_only_reaction": {"r²SCAN+rVV10": [-7.0, -5.8, -5.0, -4.3], "rev-vdW-DF2": [-7.4, -6.1, -5.2, -4.6], "optB88-vdW": [-4.8, -4.1, -3.5, -3.1], "HSE06-D3(BJ)": [-5.7, -4.7, -4.0, -3.5], "spread": [2.6, 2.0, 1.7, 1.5]}}]}, "run_times": ["placing of the adsorbate's starts, by geometry alone: 3 s on 4 vCPUs (Intel Xeon).", "relaxations with a learned potential, and not DFT, 2 runs (101 atoms): 1 to 20 s each on one shared H100.", "anneals by molecular dynamics, and relaxations with a learned potential, and not DFT, 4 runs (95 to 101 atoms): 38 to 69 s each on one shared H100.", "search for poses with the learned potential PET-MAD-S 1.6.0 and D3 (101 atoms): 1,643 s on 16 vCPUs (AMD EPYC).", "r²SCAN+rVV10 relaxation, with the learned potential PET-MAD choosing the steps, 13 runs (95 to 101 atoms): 37 to 302 s each on 16 vCPUs (AMD EPYC, Intel Xeon).", "r²SCAN+rVV10 single point, with a search for lower electronic states, 17 runs (95 to 101 atoms): 39 to 579 s each on 16 vCPUs (AMD EPYC, Intel Xeon).", "r²SCAN+rVV10 relaxation of a molecule in the DFT code, with the learned potential PET-MAD choosing the steps, 3 runs (2 to 6 atoms): 18 to 214 s each on 8 vCPUs (AMD EPYC, Intel Xeon).", "r²SCAN+rVV10 single point of a molecule in the DFT code, with a search for lower electronic states, 3 runs (2 to 6 atoms): 18 to 133 s each on 8 vCPUs (AMD EPYC, Intel Xeon).", "search for the step's paths with the learned potential PET-MAD and D3(BJ), 3 runs (101 atoms): 4,183 to 6,135 s each on 16 vCPUs (AMD EPYC, Intel Xeon).", "first guesses at the step's saddles with the learned potential PET-MAD and D3(BJ), 3 runs (101 atoms): 381 to 551 s each on 16 vCPUs (AMD EPYC).", "searches for saddles and their ends with a learned potential, and not DFT, 9 runs (101 atoms): 7 to 417 s each on one shared H100.", "turning groups about their bonds, with no energies, 3 runs: 2 to 3 s each on 4 vCPUs (AMD EPYC).", "checks of the proposed structures with the learned potential PET-MAD and D3(BJ), 3 runs (101 atoms): 183 to 903 s each on 8 vCPUs (AMD EPYC).", "r²SCAN+rVV10 search for saddles and their ends in the DFT code, with the learned potential PET-MAD choosing the steps, 3 runs (101 atoms): 1,048 to 7,496 s each on 32 vCPUs (AMD EPYC, Intel Xeon).", "rev-vdW-DF2 single point of a molecule in the DFT code, with a search for lower electronic states, 3 runs (2 to 6 atoms): 44 to 119 s each on 8 vCPUs (AMD EPYC, Intel Xeon).", "optB88-vdW single point of a molecule in the DFT code, with a search for lower electronic states, 3 runs (2 to 6 atoms): 38 to 117 s each on 8 vCPUs (AMD EPYC, Intel Xeon).", "HSE06-D3(BJ) single point of a molecule in the DFT code, with a search for lower electronic states (6 atoms): 21 s on one H100.", "rev-vdW-DF2 single point, with a search for lower electronic states, 2 runs (95 to 101 atoms): 29 to 73 s each on 16 vCPUs (AMD EPYC).", "optB88-vdW single point, with a search for lower electronic states, 2 runs (95 to 101 atoms): 26 to 119 s each on 16 vCPUs (AMD EPYC, Intel Xeon).", "HSE06-D3(BJ) single point, with a search for lower electronic states (95 atoms): 12 s on one H200.", "rev-vdW-DF2 single points on 3 structures in the DFT code, with a search for lower electronic states (101 atoms): 349 s on 16 vCPUs (Intel Xeon).", "optB88-vdW single points on 3 structures in the DFT code, with a search for lower electronic states (101 atoms): 319 s on 16 vCPUs (AMD EPYC).", "HSE06-D3(BJ) single points on 3 structures in the DFT code, with a search for lower electronic states (101 atoms): 899 s on 16 vCPUs (AMD EPYC).", "HSE06-D3(BJ) single point of a molecule in the DFT code, with a search for lower electronic states (2 atoms): 68 s on 8 vCPUs (Intel Xeon).", "rev-vdW-DF2 single points on 4 structures in the DFT code, with a search for lower electronic states, 2 runs (101 atoms): 282 to 293 s each on 16 vCPUs (AMD EPYC).", "optB88-vdW single points on 4 structures in the DFT code, with a search for lower electronic states, 2 runs (101 atoms): 226 to 682 s each on 16 vCPUs (AMD EPYC, Intel Xeon).", "HSE06-D3(BJ) single points on 4 structures in the DFT code, with a search for lower electronic states, 2 runs (101 atoms): 1,261 to 1,410 s each on 16 vCPUs (AMD EPYC).", "HSE06-D3(BJ) single point of a molecule in the DFT code, with a search for lower electronic states (6 atoms): 35 s on 16 vCPUs (AMD EPYC).", "r²SCAN+rVV10 force constants by finite differences in the DFT code, 5 runs (95 to 101 atoms): 89 to 2,414 s each on 16 vCPUs (AMD EPYC, Intel Xeon).", "r²SCAN+rVV10 force constants by finite differences in the DFT code, 2 runs (2 to 6 atoms): 88 to 940 s each on 8 vCPUs (Intel Xeon).", "HSE06-D3(BJ) single point, with a search for lower electronic states (101 atoms): 502 s on 16 vCPUs (Intel Xeon).", "r²SCAN+rVV10 search for saddles and their ends in the DFT code, with the learned potential PET-MAD choosing the steps (101 atoms): 264 s on 16 vCPUs (AMD EPYC)."]}